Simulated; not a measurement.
{"formula": "C14H10Cl4Fe2N8", "space_group": "P2_1/c", "property": "electric field gradients and quadrupole couplings", "method": {"name": "r²SCAN+rVV10", "program": "dft", "known_error": "In our tests on 74 crystals, none a known magnet or with a U, 83 quadrupole couplings lay typically 10% from the measured ones, but small ones can be far off, and in four salts with nearly degenerate d orbitals Fe's Mössbauer splittings were mostly 1.6 to 3 times too large."}, "notes": ["The gradients are for atoms at rest. Vzz is the tensor's principal value of largest size. A coupling is the size of eQVzz/h, for the isotope's tabulated quadrupole moment Q (Stone, IAEA, INDC(NDS)-0833, 2021). A site's number counts its element's sites in the structure's order.", "The gradients are those of the magnetic state, whose order, uneven filling of the orbitals or slight distortion can give a site a gradient or an asymmetry that the structure's symmetry forbids. Where it makes a site's atoms differ, the largest is given. An NQR line leaves out the hyperfine field of that order, which would split it.", "Our tests had no ²H, and no ¹⁴N in a molecule. Where water or a CH₃, NH₃ or NH₄ group turns, a measured coupling is an average, and can be far smaller.", "The remaining notes are on the crystal's structure and ground state.", "Without a U, the gap in r²SCAN+rVV10 of a compound with moments on an open d shell can be several times too narrow.", "r²SCAN+rVV10 can choose the wrong magnetic order, or give one to a crystal that really has none."], "caution": "Some of these results are doubtful; see the notes after them.", "values": {"sites": {"Fe": {"Vzz_1e21_V_per_m2": 16.1, "asymmetry": 0.62}, "C1": {"Vzz_1e21_V_per_m2": -1.02, "asymmetry": 0.19}, "C2": {"Vzz_1e21_V_per_m2": -1.79, "asymmetry": 0.27}, "C3": {"Vzz_1e21_V_per_m2": 2.07, "asymmetry": 0.95}, "C4": {"Vzz_1e21_V_per_m2": 3.14, "asymmetry": 0.25}, "C5": {"Vzz_1e21_V_per_m2": 3.78, "asymmetry": 0.01}, "C6": {"Vzz_1e21_V_per_m2": 2.85, "asymmetry": 0.95}, "C7": {"Vzz_1e21_V_per_m2": 3.19, "asymmetry": 0.07}, "N1": {"Vzz_1e21_V_per_m2": 5.29, "asymmetry": 0.73, "isotope": "14N", "quadrupole_coupling_size_MHz": 2.62, "highest_NQR_line_MHz": 2.44}, "N2": {"Vzz_1e21_V_per_m2": -9.18, "asymmetry": 0.61, "isotope": "14N", "quadrupole_coupling_size_MHz": 4.54, "highest_NQR_line_MHz": 4.1}, "N3": {"Vzz_1e21_V_per_m2": -5.4, "asymmetry": 0.65, "isotope": "14N", "quadrupole_coupling_size_MHz": 2.67, "highest_NQR_line_MHz": 2.43}, "N4": {"Vzz_1e21_V_per_m2": -6.54, "asymmetry": 0.06, "isotope": "14N", "quadrupole_coupling_size_MHz": 3.23, "highest_NQR_line_MHz": 2.48}, "H1": {"Vzz_1e21_V_per_m2": 2.64, "asymmetry": 0.18, "isotope": "2H", "quadrupole_coupling_size_MHz": 0.182, "highest_NQR_line_MHz": 0.145}, "H2": {"Vzz_1e21_V_per_m2": 2.76, "asymmetry": 0.04, "isotope": "2H", "quadrupole_coupling_size_MHz": 0.191, "highest_NQR_line_MHz": 0.145}, "H3": {"Vzz_1e21_V_per_m2": 2.83, "asymmetry": 0.03, "isotope": "2H", "quadrupole_coupling_size_MHz": 0.196, "highest_NQR_line_MHz": 0.148}, "H4": {"Vzz_1e21_V_per_m2": 2.8, "asymmetry": 0.07, "isotope": "2H", "quadrupole_coupling_size_MHz": 0.194, "highest_NQR_line_MHz": 0.149}, "H5": {"Vzz_1e21_V_per_m2": 2.79, "asymmetry": 0.06, "isotope": "2H", "quadrupole_coupling_size_MHz": 0.193, "highest_NQR_line_MHz": 0.148}, "Cl1": {"Vzz_1e21_V_per_m2": 3.72, "asymmetry": 0.79, "Vzz_axis": "at 88° to the line to its nearest atom, an H", "isotope": "35Cl", "quadrupole_coupling_size_MHz": 7.35, "highest_NQR_line_MHz": 4.04}, "Cl2": {"Vzz_1e21_V_per_m2": -6.55, "asymmetry": 0.44, "Vzz_axis": "at 90° to its shortest bond (to Fe)", "isotope": "35Cl", "quadrupole_coupling_size_MHz": 12.9, "highest_NQR_line_MHz": 6.68}}}, "structure": {"cell": {"a": 14.343, "b": 9.038, "c": 6.548, "beta": 92.65}, "sites": [["Fe", "4e", 0.231, 0.1603, 0.1915], ["C", "4e", 0.0357, 0.5469, 0.546], ["C", "4e", 0.1592, 0.6456, 0.6713], ["C", "4e", 0.2558, 0.6636, 0.7414], ["C", "4e", 0.2964, 0.6977, 0.2728], ["C", "4e", 0.3909, 0.691, 0.3241], ["C", "4e", 0.3957, 0.5449, 0.8132], ["C", "4e", 0.4418, 0.6782, 0.8429], ["N", "4e", 0.0206, 0.6896, 0.5881], ["N", "4e", 0.0977, 0.7451, 0.165], ["N", "4e", 0.1248, 0.5134, 0.5997], ["N", "4e", 0.3041, 0.5367, 0.7636], ["H", "4e", 0.0393, 0.2507, 0.9444], ["H", "4e", 0.2544, 0.5985, 0.2523], ["H", "4e", 0.424, 0.5843, 0.3487], ["H", "4e", 0.4315, 0.0605, 0.328], ["H", "4e", 0.4838, 0.1801, 0.6207], ["Cl", "4e", 0.1487, 0.1327, 0.5458], ["Cl", "4e", 0.3352, 0.1838, 0.8962]], "relaxed_in": "r²SCAN+rVV10", "starting_structure": "a measured one from the Crystallography Open Database"}, "ground_state": {"method": "r²SCAN+rVV10", "program": "dft", "energy_above_hull_meV_per_atom": 189, "magnetic_order": "antiferromagnetic", "kind_of_order_is_decided_in_this_method": false}, "notes_on_the_results": {"notes": ["By Löwdin's projections, Cl1's p orbital along the axis of Vzz holds 1.84 electrons, and the two across it 1.88 each on average; Cl2's p orbital along the axis of Vzz holds 1.94 electrons, and the two across it 1.85 each on average. These counts move charge from anions to cations, so they compare only between sites with like neighbours, and to about 0.03 electron. In our tests an imbalance of under 0.2 electron followed the gradient poorly.", "Where the asymmetry is near 1, Vzz's sign and axis say little.", "The remaining notes are on the crystal's structure and ground state.", "Its volume ends 5% smaller than in the measured structure from which it began. The calculation leaves out thermal and zero-point expansion.", "The magnetic order is undecided, since the lowest states are too close to rank with confidence."]}, "run_times": {"this_property": ["r²SCAN+rVV10 single point with electric field gradients (76 atoms, 48 k-points, spin-polarised): 4.6 min on 16 vCPUs (AMD EPYC).", "r²SCAN+rVV10 single point (76 atoms, 48 k-points, spin-polarised): 4.8 min on 16 vCPUs (AMD EPYC).", "Together these used 2.5 vCPU-hours."]}}